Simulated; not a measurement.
{"formula": "KCeFeS3", "space_group": "Cmcm", "property": "band gap", "method": {"name": "HSE06, without phonons or spin–orbit coupling", "program": "dft", "known_error": "In our tests on 44 magnetic insulators of 3d metals, HSE06 missed the measured gap, mostly an edge of absorption, by 0.7 eV on average, and was usually too wide."}, "notes": ["Whether the gap is direct is judged in the zone of the magnetic cell, which is twice as large as the crystal's primitive cell and folds its bands.", "HSE06 can open a false gap in a magnetic chalcogenide, pnictide or intermetallic compound of V, Cr, Fe, Co or Ni that is really a metal, or make a real gap far too wide: in one of our tests three times the measured one.", "The remaining notes are on the crystal's structure and ground state.", "r²SCAN leaves the 4f electron of trivalent Ce at the Fermi level, which can make an insulator a metal. A partly filled 4f shell has several states in r²SCAN, and a calculation can end in one that is up to 0.1 eV per atom above the lowest.", "r²SCAN+rVV10 can give a metal moments that are too large, or that the real one lacks, and can choose the wrong order.", "r²SCAN puts the magnetic metals Cr, Fe and Co too low in energy beside many of their compounds, so this crystal's energy above the hull may be too high."], "caution": "Some of these results are doubtful; see the notes after them.", "values": {"band_gap_eV": 1.16, "gap_type": "direct", "least_direct_gap_eV": 1.16}, "structure": {"cell": {"a": 4.061, "b": 13.863, "c": 10.676}, "sites": [["K", "4c", 0, 0.2563, 0.25], ["Ce", "4a", 0, 0, 0], ["Fe", "4c", 0, 0.5296, 0.25], ["S", "4c", 0, 0.9363, 0.25], ["S", "8f", 0, 0.3731, 0.5751]], "relaxed_in": "r²SCAN+rVV10", "starting_structure": "a calculated one from the Alexandria database"}, "ground_state": {"method": "r²SCAN+rVV10", "program": "dft", "energy_above_hull_meV_per_atom": 50, "band_gap_eV": 0.0, "magnetic_order": "antiferromagnetic", "kind_of_order_is_decided_in_this_method": false}, "notes_on_the_results": {"notes": ["HSE06's state is the lower of two that were found with the d or f orbitals filled differently, by 10 meV per atom.", "The structure was relaxed as a metal's, since r²SCAN+rVV10 leaves it no gap.", "The remaining notes are on the crystal's structure and ground state.", "The magnetic order is undecided, since the lowest states are too close to rank with confidence.", "The ground state's bands, in r²SCAN+rVV10, touch or overlap only slightly, and that functional can close a real gap."]}, "run_times": {"this_property": ["HSE06 single point with band energies, 2 runs (24 atoms, 24 k-points, bands at 6 k-points, spin-polarised): 18 to 30 min each on 32 vCPUs (Intel Xeon).", "PBEsol+U single point, 2 runs (24 atoms, 6 k-points, spin-polarised): 37 s to 3.9 min each on 4 vCPUs (Intel Xeon).", "PBEsol+U search for the lowest filling of the orbitals (24 atoms, 6 k-points, spin-polarised, light settings): 3.3 min on 4 vCPUs (Intel Xeon).", "Together these used 26 vCPU-hours."]}}